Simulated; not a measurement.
{"formula": "Mn2AsO6", "space_group": "P4_2/mnm", "property": "Bader charges", "method": {"name": "r²SCAN+U (U = 1.7 eV on Mn), with Bader's analysis of the density", "program": "our DFT code", "known_error": "In our tests on over 100 crystals, our DFT code's and VASP's mean charges of an element differed by 0.01 e in the median, and by about 0.3 e at most, in perchlorates, where our DFT code's match a calculation with all the electrons."}, "notes": ["A Bader charge is not an oxidation state: in a salt it's usually smaller, and in an alloy it also counts how the atoms share the space.", "Our own script averages the atoms' charges, and gives any maximum of the density on a bond between two like atoms of a non-metal or metalloid to those atoms.", "Electrons between the atoms, as in an electride, count as an atom's unless the density has a maximum there.", "The remaining notes are on the crystal's structure and ground state.", "Another structure of this formula, one from Alexandria in space group P321, lies 9 meV per atom below the crystal.", "r²SCAN+U can choose the wrong magnetic order, or give one to a crystal that really has none."], "caution": "The crystal's structure or ground state is in some doubt; see the notes after the results.", "values": {"mean_charges_e": {"Mn": 1.98, "As": 2.86, "O": -1.14}, "mean_basin_volumes_Å3": {"Mn": 7.1, "As": 6.1, "O": 11.1}}, "structure": {"cell": {"a": 4.476, "c": 8.671}, "sites": [["Mn", "4e", 0, 0, 0.3338], ["As", "2a", 0, 0, 0], ["O", "4f", 0.2974, 0.2974, 0], ["O", "8j", 0.3121, 0.3121, 0.3398]], "relaxed_in": "r²SCAN+U (U = 1.7 eV on Mn)", "starting_structure": "a calculated one from the Alexandria database"}, "ground_state": {"method": "r²SCAN+U", "program": "our DFT code", "energy_above_hull_meV_per_atom": 26, "magnetic_order": "ferromagnetic"}, "notes_on_the_results": {"notes": ["The remaining notes are on the crystal's structure and ground state.", "The crystal comes out as a metal with its U, which suits insulators: a U favours moments, and an order of charges or orbitals that would open a gap can be missed."]}, "run_times": {"this_property": ["Our DFT code, r²SCAN+U single point with Bader charges (18 atoms, 512 k-points, spin-polarised): 36 s on 16 vCPUs (Intel Xeon)."]}}